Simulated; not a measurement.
{"formula": "TmVO4", "space_group": "I4_1/amd", "property": "refractive index and optical absorption", "method": {"name": "r²SCAN by independent particles, moved to HSE06's gap, without excitons, local fields, phonons or spin–orbit coupling", "program": "our DFT code"}, "notes": ["The 4f electrons of Tm are held in the core, so every transition from or to them is missing, and the real crystal can absorb light below these onsets.", "The onsets share the error of HSE06's gap. In our tests on 35 oxides of early transition metals to which it gave over 4 eV, HSE06's gap was always wider than the measured one, mostly an edge of absorption, by 1.0 eV on average.", "The remaining notes are on the crystal's structure and ground state.", "Tm is calculated as trivalent, with its 4f electrons held in the core, so their moment and levels are left out. Its PAW file is pslibrary's, regenerated with an added f projector that was set by agreement with VASP.", "The gap in r²SCAN is usually too narrow, but the 4f levels that are left out, above all Pr's and Tb's, can really lie inside a wide gap, and make the real one narrower still."], "values": {"refractive_index_at_long_wavelengths": 2.04, "electronic_permittivity": 4.17, "refractive_index_at_589_nm": 2.09, "refractive_index_at_589_nm_by_polarisation": {"across c": 2.03, "along c": 2.22}, "birefringence_at_long_wavelengths": 0.173, "birefringence_at_589_nm": 0.188, "abbe_number": 28, "onset_of_direct_absorption_at_1_per_μm_eV": 4.84, "onset_above_band_gap_eV": 0.37, "onset_of_direct_absorption_at_10_per_μm_eV": 5.23, "direct_absorption_at_589_nm_per_μm": 0, "efficiency_of_an_ideal_solar_cell_0.5_μm_thick_by_direct_absorption_percent": 0.0}, "structure": {"origin_choice": 2, "cell": {"a": 7.026, "c": 6.214}, "sites": [["Tm", "4a", 0, 0.75, 0.125], ["V", "4b", 0, 0.25, 0.375], ["O", "16h", 0, 0.0639, 0.199]], "relaxed_in": "r²SCAN", "starting_structure": "a calculated one from the Materials Project"}, "ground_state": {"method": "r²SCAN", "program": "our DFT code", "energy_above_hull_meV_per_atom": 0, "magnetic_order_without_4f_moments": "none"}, "notes_on_the_results": {"notes": ["Every transition is moved up by 1.15 eV, which makes the least direct gap 4.47 eV, as in HSE06. That is also its band gap.", "The transition across r²SCAN's least direct gap, at Γ, is forbidden or nearly so: its Kane energy 2|p|²/m is under 0.01 eV. The first transition at that point whose mean Kane energy is 1 eV or more lies 0.47 eV higher.", "Direct absorption that is under 1 per μm, but can still matter in a thick piece, begins at the least direct gap of 4.47 eV.", "The polarisations' onsets lie close together: their spread, from where one reaches 1 per μm to where all do, is 0.08 eV.", "Up to 11 eV, the mean ε₂, smoothed, has peaks of 6.0 at 5.6 eV, 4.2 at 6.3 eV and 6.6 at 8.1 eV."], "on_the_method": {"known_error": "We have no test with 4f electrons held in the core, and in our tests on 54 other crystals with direct gaps over 1.2 eV, it missed the refractive index measured below the gap by 3% on average."}}, "run_times": {"this_property": ["Our DFT code, HSE06 single point with band energies (12 atoms, 32 k-points, bands at 1 k-point): 19 s on 16 vCPUs (AMD EPYC).", "Our DFT code, r²SCAN single point with independent-particle optics, 2 runs (12 atoms, 5×5×5 k-mesh): 8 s (1 k-point for the optics, 39 empty bands) and 62 s (55 empty bands) on 4 vCPUs (AMD EPYC).", "Together these used 9.7 vCPU-minutes."]}}